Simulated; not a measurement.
{"formula": "FeCo", "space_group": "Fd-3m", "property": "surface energy and work function", "of": {"face": "(1 0 0)", "termination": "FeCo, with FeCo at 1.42 Å beneath it as cut"}, "method": {"name": "r²SCAN on a slab", "program": "dft", "known_error": "In our r²SCAN tests on four faces of Fe and Ni, work functions were 0.25 to 1.0 eV too low, and Fe's mean surface energy matched measurement; other magnets' are untested."}, "notes": ["The slab was started in the crystal's magnetic order, and no other was tried at the face.", "The surface stress is rough: in our test on one face of a metal, it went from 0.8 to 1.9 N/m with the mesh and the thickness.", "The moments are sizes, for each element's outermost atoms, however deep those lie. Each is within a sphere whose radius is about 0.4 of its atom's shortest bond, so a change in that bond at the face changes the value by that alone.", "The cut breaks 49.9 Fe–Co (2.45 to 2.83 Å), 12.5 Co–Co (2.45 Å) and 12.5 Fe–Fe (2.45 Å) bonds per nm², for the two new faces together.", "The slab is bare and stoichiometric. A learned potential (PET-OMat) chose its cut and starting positions, from which r²SCAN relaxed it. A reconstruction may have been missed, and no other thickness was tried.", "The remaining notes are on the crystal's structure and ground state.", "r²SCAN puts the magnetic metals Cr, Fe and Co too low in energy beside many of their compounds, so one that has been made can seem unstable, most of all where that element is among its competing phases.", "r²SCAN can give a metal moments that are too large, or that the real one lacks, and can choose the wrong order."], "values": {"surface_energy_J_per_m2": 2.75, "work_function_eV": 3.77, "tensile_surface_stress_averaged_over_directions_N_per_m": 2.0, "outer_atoms_move_out_from_slab_middle_A": {"Fe": -0.03, "Co": -0.14}, "moment_within_spheres_of_topmost_atoms_μB": {"Fe": 3.15, "Co": 2.05}, "their_moment_within_spheres_in_the_crystal_μB": {"Fe": 2.86, "Co": 2.07}}, "structure": {"origin_choice": 2, "cell": {"a": 5.663}, "sites": [["Fe", "8a", 0.125, 0.125, 0.125], ["Co", "8b", 0.375, 0.375, 0.375]], "relaxed_in": "r²SCAN", "starting_structure": "an ordered model of a disordered alloy, made by putting other elements into a structure from the Materials Project or the Crystallography Open Database and relaxing it with the learned potential PET-OMat", "slab": {"atoms": 16, "thickness_A": 11.3, "surface_cell": {"a": 4.0, "b": 4.0, "gamma": 90.0}}}, "ground_state": {"method": "r²SCAN", "program": "dft", "energy_above_hull_meV_per_atom": 120, "magnetic_order": "ferromagnetic"}, "notes_on_the_results": {"notes": ["The remaining notes are on the crystal's structure and ground state.", "The crystal lies 120 meV per atom above another structure of this formula, a measured one (COD 9004229) in space group Pm-3m."]}, "run_times": {"this_property": ["The learned potential PET-OMat, first guess at the structure, which DFT may not use (4 atoms): 10 s on 4 vCPUs (AMD EPYC).", "The learned potential PET-OMat, screening and relaxations of candidate slabs, 3 runs (at most 96 atoms): from 29 s (1 face) to 59 s (7 faces) on 16 vCPUs (AMD EPYC), summing to 2.0 min.", "r²SCAN relaxation in a fixed cell, 3 runs (spin-polarised, cell with vacuum): from 11 s (16 atoms, 81 k-points, 5 steps) to 45 s (24 atoms, 63 k-points, 4 steps) on 16 vCPUs (AMD EPYC), summing to 92 s.", "r²SCAN single point, 3 runs (spin-polarised, cell with vacuum): from 21 s (16 atoms, 196 k-points) to 75 s (24 atoms, 140 k-points) on 16 vCPUs (AMD EPYC), summing to 2.3 min.", "r²SCAN single point, 3 runs (4 atoms, spin-polarised): from 72 s (3,920 k-points) to 2.5 min (4,620 k-points) on 4 vCPUs (AMD EPYC), summing to 5.1 min.", "Together these used 1.9 vCPU-hours.", "These runs were for 3 cuts of its faces together."]}}